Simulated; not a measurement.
{"formula": "SrPuO3", "space_group": "Pnma", "property": "magnetic ordering temperature, exchange couplings and magnons", "method": {"name": "r²SCAN+U (U = 1 eV on Pu) fit to collinear orders' energies, with a classical Monte Carlo", "program": "The DFT code and UppASD 6.0.2", "known_error": "Our tests had too few crystals with such spins to give its error."}, "notes": ["The couplings are from the energies of collinear orders, with the relaxed crystal held. 20 runs were made, in cells of up to 40 atoms. The k-meshes have 16 to 36 points.", "The Curie–Weiss temperature is much rougher than an ordering temperature, and can have the wrong sign where couplings compete.", "With the same couplings, quantum spins S would have mean-field and Curie–Weiss temperatures (S + 1)/S times as large as these classical ones.", "With a U the couplings and magnons may still be too strong. Classical spins order too low, which can hide that in the temperature.", "The remaining notes are on the crystal's structure and ground state.", "r²SCAN+U can choose the wrong magnetic order, or give one to a crystal that really has none."], "caution": "The crystal's structure or ground state is in some doubt; see the notes after the results.", "structure": {"cell": {"a": 6.164, "b": 8.56, "c": 5.965}, "sites": [["Sr", "4c", 0.048, 0.25, 0.4864], ["Pu", "4a", 0, 0, 0], ["O", "4c", 0.4521, 0.25, 0.6044], ["O", "8d", 0.2043, 0.5574, 0.7022]], "relaxed_in": "r²SCAN+U (U = 1 eV on Pu)", "starting_structure": "a calculated one from the Open Quantum Materials Database"}, "values": {"curie_temperature_K": null}, "ground_state": {"method": "r²SCAN+U", "program": "dft", "energy_above_hull_meV_per_atom": 26, "magnetic_order": "ferromagnetic"}, "notes_on_the_results": {"notes": ["Because of the f moments of Pu, none of the figures below is given as a value.", "They are fitted to E = −Σ J e·e over pairs of unit vectors, so a positive J favours parallel spins. There are 10 couplings, out to 8.6 Å, which take in those of longer bonds. The fit has no separate term for one bond within that reach, at 8.58 Å, so its coupling is either missing or taken in by others. The fit misses the energies by 0.02 meV per spin, where those energies span 20 meV per spin. The spins are Pu 4.0 μB, by the orders' net moments. Spin–orbit coupling is left out, and the functional describes the f moments of Pu badly, so what follows may be far from the truth.", "The chief couplings in meV, each with the first atom's number of such neighbours: Pu–Pu +3.56 (2 at 4.29 Å), +3.33 (4 at 4.29 Å), −0.14 (2 at 5.96 Å), −0.11 (4 at 6.06 Å), −0.02 (4 at 6.06 Å), −0.11 (2 at 6.16 Å), −0.03 (4 at 7.34 Å), −0.05 (4 at 7.50 Å), +0.18 (2 at 8.56 Å), +0.45 (2 at 8.58 Å).", "All of one atom's couplings add up to: Pu +20.3 meV.", "In the model this order is stable against every small turn, so no spiral, canting or other order lies lower.", "In a classical Monte Carlo (UppASD) it orders at 57 K, against 79 K in mean field. The Curie–Weiss temperature is +79 K for these classical spins.", "Magnons, by UppASD's linear spin-wave theory without anisotropy: their band is 20 meV wide, and the stiffness D of ħω = Dq² is 34 meV Å². That is an exchange stiffness A of 0.70 pJ/m.", "The remaining notes are on the crystal's structure and ground state.", "The ground state's moments on plutonium are the spins alone, without the orbital moments that spin–orbit coupling brings. The real moments on plutonium, and their order, may be quite different, or they may vanish."]}, "run_times": {"this_property": ["r²SCAN+U single point, 4 runs (20 atoms, 36 k-points, spin-polarised): 57 s to 2.0 min each on 4 vCPUs (Intel Xeon), summing to 5.9 min.", "r²SCAN+U single point, 16 runs (40 atoms, spin-polarised): from 49 s (16 k-points) to 2.3 min (3×3×3 k-mesh) on 16 vCPUs, summing to 22 min.", "UppASD, classical Heisenberg Monte Carlo temperature scan with the model's ground state and spin waves (4 spins and 60 couplings per cell, supercells of some thousands of spins): 15 s on 16 vCPUs (Intel Xeon).", "Together these used 6.3 vCPU-hours."]}}